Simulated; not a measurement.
{"formula": "PdAgZn4", "space_group": "C2/m", "property": "Bader charges", "method": {"name": "r²SCAN, with Bader's analysis of the density", "program": "our DFT code", "known_error": "In our tests on over 100 crystals, our DFT code's and VASP's mean charges of an element differed by 0.01 e in the median, and by about 0.3 e at most, in perchlorates, where our DFT code's match a calculation with all the electrons."}, "notes": ["A Bader charge is not an oxidation state: in a salt it's usually smaller, and in an alloy it also counts how the atoms share the space.", "Our own script averages the atoms' charges, and gives any maximum of the density on a bond between two like atoms of a non-metal or metalloid to those atoms.", "Electrons between the atoms, as in an electride, count as an atom's unless the density has a maximum there."], "caution": "The crystal's structure or ground state is in some doubt; see the notes after the results.", "values": {"mean_charges_e": {"Pd": -0.6, "Ag": -0.31, "Zn": 0.23}, "mean_basin_volumes_Å3": {"Pd": 17.5, "Ag": 17.4, "Zn": 13.0}}, "structure": {"cell": {"a": 9.364, "b": 3.231, "c": 6.069, "beta": 108.97}, "sites": [["Pd", "2a", 0, 0, 0], ["Ag", "2c", 0, 0, 0.5], ["Zn", "4i", 0.3288, 0, 0.6754], ["Zn", "4i", 0.3331, 0, 0.156]], "relaxed_in": "r²SCAN", "starting_structure": "a calculated one from the Alexandria database"}, "ground_state": {"method": "r²SCAN", "program": "our DFT code", "energy_above_hull_meV_per_atom": 45, "magnetic_order": "none"}, "notes_on_the_results": {"notes": ["The remaining notes are on the crystal's structure and ground state.", "The crystal's relaxation moved far from the starting structure."]}, "run_times": {"this_property": ["Our DFT code, r²SCAN single point with Bader charges (6 atoms, 972 k-points): 35 s on 4 vCPUs (AMD EPYC)."]}}